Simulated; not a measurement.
{"formula": "VCrMn2", "space_group": "P4/mmm", "property": "magnetic moments under pressure", "method": {"name": "r²SCAN, from cells of slightly less and more volume with the shape and atoms relaxed, at 0 K", "program": "dft", "known_error": "In our tests of r²SCAN on three strongly magnetic metals, the net moment's fall with pressure was within 12% of the measured one in two of them, but three times too small in YFe₂, and in 29 crystals whose d ln m/d ln V was 1 or more, another meta-GGA found no magnetic order in half, and typically differed by a factor of two in the rest."}, "notes": ["r²SCAN can give V, Cr or Mn moments that are too large, or that the real metal lacks, and may then make it far too soft. In one test, on ten metals in which a third or more of the atoms were of those elements and had at least 1 μB, three bulk moduli were 24 to 43% below the measured ones, and the rest within 18%.", "The remaining notes are on the crystal's structure and ground state.", "r²SCAN can give a metal moments that are too large, or that the real one lacks, and can choose the wrong order.", "r²SCAN's large moments on Mn made several metals' volumes over 5% too large in our tests."], "structure": {"cell": {"a": 4.278, "c": 3.021}, "sites": [["V", "1a", 0, 0, 0], ["Cr", "1c", 0.5, 0.5, 0], ["Mn", "2e", 0, 0.5, 0.5]], "relaxed_in": "r²SCAN", "starting_structure": "a calculated one from the Alexandria database"}, "values": {"log_moment_slope_with_log_volume": 0.99, "hydrostatic_bulk_modulus_GPa": 97.1}, "ground_state": {"method": "r²SCAN", "program": "dft", "energy_above_hull_meV_per_atom": 0, "magnetic_order": "ferrimagnetic"}, "notes_on_the_results": {"notes": ["With 2% less and more volume (steps of 0.02 in ln V), and the shape and atoms relaxed, in the same magnetic order, the pressure changes by +2.01 and −1.87 GPa, which is a bulk modulus of 97.1 GPa. Each 1% of volume changes a by 0.32% and c by 0.35%.", "The integral of the spin density's size, which is 3.17 μB per atom, changes by −2.03% when squeezed and by +1.93% when stretched, so d ln m/d ln V is 0.99. The net moment changes by 0.000 and −0.002 μB per formula unit."]}, "run_times": {"this_property": ["r²SCAN relaxation in a fixed cell, 5 runs (4 atoms, 3,630 k-points, spin-polarised, 1 step): 7 to 12 s each on 16 vCPUs (AMD EPYC), summing to 51 s."]}}